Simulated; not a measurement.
{"formula": "Sr2VN3", "space_group": "C2/c", "property": "point defect", "of": {"defect": "interstitial V"}, "method": {"name": "HSE06 supercell at one k-point, with the atoms held where r²SCAN left them after a search in PBEsol, and corrected for its size", "program": "VASP 6.6.1, with our DFT code for the band gap and the permittivities, and pydefect 0.10.1 for the correction", "known_error": "This sort of defect wasn't checked systematically, but donors' levels deeper than 0.1 eV were 0.3 eV from measured ones on average, and anion vacancies' 0.5 eV."}, "notes": ["Charges from +5 to −1 were calculated, in a supercell of 72 atoms whose images lie 10.2 Å apart. There, at one mean-value k-point, away from Γ, VASP relaxed 33 defect structures with PBEsol, and then, with r²SCAN, the best at each charge that the defect held. A relaxation stops, often at its first step in the second functional, once it is predicted to gain under 4 meV more in the first or 8 meV in the second, and that gain is counted. One that runs out of steps may have up to 50 meV left. The size correction (after Kumagai and Oba) uses a static permittivity of 15 to 25 by axis.", "Only its likeliest places were calculated, so a lower one may have been missed. Only the nearest neighbours are listed, so longer bonds may be left out.", "The remaining notes are on the crystal's structure and ground state.", "The gap in r²SCAN is typically 20 to 30% too narrow, by our tests."], "caution": "Some of these results are doubtful; see the notes after them.", "structure": {"cell": {"a": 5.703, "b": 10.987, "c": 12.296, "beta": 90.75}, "sites": [["Sr", "8f", 0.2456, 0.1109, 0.4228], ["Sr", "8f", 0.2464, 0.1973, 0.8539], ["V", "8f", 0.2449, 0.4978, 0.3359], ["N", "4e", 0, 0.0237, 0.25], ["N", "4e", 0, 0.5516, 0.25], ["N", "8f", 0.2239, 0.3399, 0.3666], ["N", "8f", 0.2394, 0.0894, 0.0467]], "relaxed_in": "r²SCAN", "starting_structure": "a calculated one from the Materials Project"}, "values": {"host_band_gap_eV": 2.54, "stable_charges": null, "transition_levels": [{"charges": "+5/+4", "above_valence_band_eV": 0.91, "below_conduction_band_eV": 1.63}, {"charges": "+4/+3", "above_valence_band_eV": 1.36, "below_conduction_band_eV": 1.17}, {"charges": "+3/+2", "above_valence_band_eV": 1.62, "below_conduction_band_eV": 0.92}, {"charges": "+2/0", "above_valence_band_eV": null, "below_conduction_band_eV": null}]}, "ground_state": {"method": "r²SCAN", "program": "our DFT code", "energy_above_hull_meV_per_atom": 0, "magnetic_order": "none"}, "notes_on_the_results": {"notes": ["VASP then ran HSE06 on ten of the defect's structures and on the perfect cell, with the atoms held. Those are the states that were stable in r²SCAN or might become so, with any other spin that lay lowest in PBEsol but that neither of the two could hold, and the hybrid hasn't tested any other charge. The valence-band top is the perfect cell's highest level, moved by r²SCAN's step from its k-point to the true top, and the gap of 2.5 eV is HSE06's by our DFT code.", "As the Fermi level rises through the gap, the defect's charge seems to go from +5 to +4, then +3, then +2, then 0. (+5/+4) lies 0.91 eV above the valence-band top and 1.63 eV below the conduction-band bottom. (+4/+3) lies 1.36 eV above the valence-band top and 1.17 eV below the conduction-band bottom. (+3/+2) lies 1.62 eV above the valence-band top and 0.92 eV below the conduction-band bottom. (+2/0) isn't settled: at a charge of +1, a further electron may well be held like the one before it, but this method can't show by how much. The charge of 0 may not be stable at all, since the state at a charge of +1 may lie lower. No negative state was found to be stable in the gap.", "Counting from the valence-band top, the study from r²SCAN's energies, in the same gap, has (+5/+4) at 1.07 eV; (+4/+3) at 1.45 eV; (+3/+2) at 1.80 eV; (+2/0) unsettled at 2.21 eV. Not all of that study's levels are settled.", "At a charge of +3, with two unpaired electrons and 59% of the atoms' spin on one V, it has 4 N at 1.87 to 1.94 Å, and 2 N atoms have moved 0.7 to 0.8 Å towards it. At a charge of +2, with three unpaired electrons and 46% of the atoms' spin on one V, it has 4 N at 1.92 to 2.03 Å, and 2 N atoms have moved 0.7 Å towards it. At a charge of +4, with one unpaired electron and 65% of the atoms' spin on one V, it has 4 N at 1.86 to 1.91 Å, and 2 N atoms have moved 0.8 to 0.9 Å towards it. At a charge of +5, it has 4 N at 1.84 Å, and 2 N atoms have moved 0.8 to 0.9 Å towards it. At a charge of 0, with five unpaired electrons and 32% of the atoms' spin on one V, it has 4 N at 1.95 to 2.06 Å.", "In HSE06 some of the charge is in a band at a charge of +1 and −1, so those are left out.", "At a charge of +3, HSE06 leaves a force of 1.6 eV/Å, net of any in the perfect cell, on an atom, so that state might gain up to some tenths of an eV by relaxing. At a charge of +2 and 0 a carrier has a wide orbital, which in so small a cell gains up to 0.11 eV too much by exchange with itself, so it may be bound that much less.", "Where V has a partly filled d or f shell, its levels are less sure, since its structures and spins come from semilocal functionals, and a hybrid too can misplace such a shell. At a charge of +1 a state with two unpaired electrons lay lowest in PBEsol, but had some of its charge in a band. So the one that was kept, with no unpaired electrons, may be an excited state, and that charge more stable than it seems. At a charge of −1 a state with two unpaired electrons lay lowest in PBEsol, but had some of its charge in a band. So the one that was kept, with no unpaired electrons, may be an excited state, and that charge more stable than it seems. At a charge of 0 a state with three unpaired electrons lay lowest in PBEsol, but had some of its charge in a band. So the one that was kept, with five unpaired electrons, may be an excited state, and that charge more stable than it seems. At a charge of +5 the correction for the cell's size is 2.6 eV. It takes the charge as a point, and hasn't been tested here at so high a charge, so what rests on that state is less sure than usual.", "These further numbers aren't settled. States at a charge of +1, 0 and −1 aren't counted, since a carrier is held only weakly or loosely, and a distortion that wasn't calculated might trap it. If they are counted, then by HSE06's own states, at +5, +4, +3, +2, +1, 0 and −1, (+2/0) lies 0.47 eV below the conduction-band bottom, the metastable (+2/+1) lies 0.31 eV below the conduction-band bottom, the uncounted state at a charge of +1 misses being stable by 0.17 eV, the uncounted state at a charge of −1 misses being stable by 0.03 eV and the uncounted state at a charge of 0 misses being stable by 0.26 eV. The energy of so spread an electron depends on the cell. At its one k-point, the perfect crystal's lowest empty level lies 0.05 eV above the conduction-band bottom, and the electron gains up to 0.11 eV by exchange with itself.", "HSE06 often makes so wide a gap too narrow, by a few tenths of an eV or, in the widest, by over 2 eV, so levels may lie further from one edge or both than is given, and one just inside the true gap may be missed."]}, "run_times": {"this_property": ["Our DFT code, r²SCAN single point (24 atoms, 30 k-points): 16 s on 4 vCPUs (AMD EPYC).", "Our DFT code, HSE06 single point with band energies (24 atoms, 30 k-points, bands at 5 k-points): 4.6 min on 16 vCPUs (AMD EPYC).", "Our DFT code, r²SCAN single point with band energies (24 atoms, 75 k-points, bands at 4 k-points): 12 s on 16 vCPUs (AMD EPYC).", "Our DFT code, r²SCAN DFPT Γ-point phonons, permittivity and Born charges with their ground state (24 atoms, 48 k-points, further k-points of its own for the field's response): 99 s on 16 vCPUs (AMD EPYC).", "pydefect, finite-size charge corrections, 46 runs: 2 to 3 s each on 4 vCPUs (AMD EPYC), summing to 1.8 min.", "Its runs, timed or not, include those on the perfect crystal, and the semilocal search for the defect's structures."]}}